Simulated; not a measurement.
{"formula": "CuAuSe4", "space_group": "P2_1/m", "property": "point defect", "of": {"defect": "I on Se's site", "site": ["Se", "2e", 0.6541, 0.25, 0.0675]}, "method": {"name": "HSE06 supercell at one k-point, with the atoms held where r²SCAN left them after a search in PBEsol, and corrected for its size", "program": "VASP 6.6.1, with our DFT code for the band gap and the permittivities, and pydefect 0.10.1 for the correction"}, "notes": ["Charges from +1 to −1 were calculated, in a supercell of 48 atoms whose images lie 11.0 Å apart. There, at one mean-value k-point, away from Γ, VASP relaxed twelve defect structures with PBEsol, and then, with r²SCAN, the best at each charge that the defect held. A relaxation stops, often at its first step in the second functional, once it is predicted to gain under 4 meV more in the first or 8 meV in the second, and that gain is counted. One that runs out of steps may have up to 50 meV left. The size correction (after Kumagai and Oba) uses a static permittivity of 12 to 22 by axis. Of three sites it is on the one that is lowest at a charge of +1, by 0.10 and 0.10 eV in PBEsol. Its other charges were started only there, and on another site its levels may differ.", "Only the nearest neighbours are listed, so longer bonds may be left out.", "A shallow level's depth isn't the hybrid's own, since the model takes its mass and permittivity from the study in r²SCAN.", "The remaining notes are on the crystal's structure and ground state.", "r²SCAN puts Cu's and Ag's filled d levels too high, so such a compound's gap is typically 0.6 to 1.1 eV too narrow, and can close."], "caution": "Some of these results are doubtful; see the notes after them.", "structure": {"cell": {"a": 4.488, "b": 7.453, "c": 8.124, "beta": 93.62}, "sites": [["Cu", "2e", 0.4605, 0.25, 0.3385], ["Au", "2a", 0, 0, 0], ["Se", "2e", 0.5676, 0.25, 0.632], ["Se", "2e", 0.6541, 0.25, 0.0675], ["Se", "4f", 0.1038, 0.4995, 0.3054]], "relaxed_in": "r²SCAN", "starting_structure": "a measured one from the Crystallography Open Database"}, "values": {"host_band_gap_eV": 0.48, "stable_charges": [1, 0], "further_charges_may_be_stable": true, "transition_levels": [{"charges": "+1/0", "above_valence_band_eV": 0.47, "below_conduction_band_eV": 0.02, "kind": "shallow donor"}]}, "ground_state": {"method": "r²SCAN", "program": "our DFT code", "energy_above_hull_meV_per_atom": 0, "magnetic_order": "none"}, "notes_on_the_results": {"notes": ["VASP then ran HSE06 on two of the defect's structures and on the perfect cell, with the atoms held. Those are the states that were stable in r²SCAN or might become so, and the hybrid hasn't tested any other charge. The valence-band top is the perfect cell's highest level, moved by r²SCAN's step from its k-point to the true top, and the gap of 0.5 eV is HSE06's by our DFT code. These values leave out spin–orbit coupling, which widens the ground state's gap by 0.02 eV.", "As the Fermi level rises through the gap, the defect's charge goes from +1 to 0. (+1/0) is shallow: no deeper state of its electron was found, and a hydrogen-like model with a calculated band mass of 0.36 free-electron masses binds it by roughly 0.017 eV. No negative state was found to be stable in the gap.", "Counting from the valence-band top, the study from r²SCAN's energies, in the same gap, has (+1/0) shallow, about 0.017 eV from the conduction-band bottom by a hydrogen-like model.", "At a charge of +1, it has 2 Au at 2.69 Å and 1 Cu at 2.72 Å, where Se had 1 Cu at 2.42 Å and 2 Au at 2.51 Å.", "At a charge of −1 the extra electrons spread widely from each of the search's usual starting structures that settled in PBEsol, whose conduction band lies too low. So four distorted starting structures were relaxed again at a k-point where that band lies 0.17 eV higher. None gave a settled structure with those electrons localised in the gap. A DX centre isn't ruled out."], "on_the_method": {"known_error": "Twenty donors' levels were 0.13 eV from measured ones on average, but the eight deeper than 0.1 eV were 0.3 off and the worst 1.2."}}, "run_times": {"this_property": ["Our DFT code, r²SCAN single point (12 atoms, 45 k-points): 13 s on 4 vCPUs (Intel Xeon).", "Our DFT code, HSE06 single point with band energies (12 atoms, 54 k-points, bands at 8 k-points): 5.4 min on 16 vCPUs (Intel Xeon).", "Our DFT code, HSE06 single point (12 atoms, 54 k-points): 2.1 min on 16 vCPUs (Intel Xeon).", "Our DFT code, r²SCAN single point with band energies (12 atoms, 72 k-points, bands at 4 k-points): 19 s on 4 vCPUs (Intel Xeon).", "Our DFT code, r²SCAN DFPT Γ-point phonons, permittivity and Born charges with their ground state (12 atoms, 160 k-points, further k-points of its own for the field's response): 6.1 min on 16 vCPUs (AMD EPYC).", "pydefect, finite-size charge corrections, 13 runs: 2 to 4 s each on 4 vCPUs, summing to 35 s.", "Its runs, timed or not, include those on the perfect crystal, and the semilocal search for the defect's structures."]}}